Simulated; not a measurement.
{"formula": "YPt2Au3", "space_group": "Imm2", "property": "relaxed structure and formation energy", "method": {"name": "r²SCAN", "program": "dft", "known_error": "On alloys and other crystals with few anions or none in our tests, it missed measured formation enthalpies by 0.05 eV per atom and volumes by 1.5% on average. Its competing phases and elements may have used any of our builds. Put on one zero, their energies agreed within 0.13 meV per atom in nine of ten, but about one magnetic run in fifty ended in another state."}, "notes": ["A learned potential took the relaxation's first steps, and DFT finished it. No distortion of lower symmetry was looked for, except any that an order of spins or orbitals brings, so the crystal may be unstable against one.", "The values with spin–orbit coupling rest on a further run, with no atom moved. All the others leave it out.", "The hull is built from a list of measured and predicted phases of these elements, in the same method. Most of those were relaxed by a learned potential and then loosely by DFT, which in a few left the potential's cell as it was.", "In our tests the cohesive energies of 22 transition metals missed by 0.4 eV per atom on average, and a compound carries its elements' errors in proportion.", "The states at the Fermi level are averaged over about 0.1 eV.", "A label such as Au1 counts that element's sites, in the structure's order.", "The formation energy is relative to hcp Y (ferromagnetic in r²SCAN, unlike the real metal; the moments lower that metal by about 40 meV per Y atom), fcc Pt and fcc Au.", "Our list of phases has no other structure of this formula, so none was compared."], "values": {"formation_energy_eV_per_atom": -0.647, "energy_above_hull_meV_per_atom": 7, "cohesive_energy_eV_per_atom": 4.94, "band_gap_eV": 0.0, "states_at_fermi_level_per_eV_per_atom": 0.26, "unenhanced_sommerfeld_coefficient_mJ_per_K2_per_mol_of_atoms": 0.62, "density_g_per_cm3": 15.95, "volume_Å3_per_atom": 18.57, "magnetic_order": "none", "formation_energy_with_spin_orbit_eV_per_atom": -0.638, "band_gap_with_spin_orbit_eV": 0.0, "states_at_fermi_level_with_spin_orbit_per_eV_per_atom": 0.27, "dimensions_of_bonding": 3, "is_polar": true, "nearest_neighbours_Å": {"Au–Au": 2.69, "Pt–Au": 2.69, "Y–Pt": 3.09}, "neighbours": {"Y": "6 Pt (2 at 3.09 and 4 at 3.19 Å) and 10 Au at 3.17 to 3.37 Å", "Pt": "7 Au (4 at 2.69 to 2.70 and 3 at 3.14 to 3.17 Å), 2 Pt at 2.72 and 2.74 Å and 3 Y (1 at 3.09 and 2 at 3.19 Å) [icosahedron]", "Au1": "6 Pt (2 at 3.14 and 4 at 3.17 Å), 6 Au (2 at 3.15 and 4 at 3.19 Å) and 4 Y (2 at 3.25 and 2 at 3.37 Å)", "Au2": "5 Au (2 at 2.69 to 2.70 and 3 at 3.15 to 3.19 Å), 4 Pt (2 at 2.69 and 2 at 2.70 Å) and 3 Y (2 at 3.17 and 1 at 3.21 Å) [icosahedron]"}, "lowest_mixture_of_other_formulas": [{"formula": "Y2Pt5Au", "space_group": "Pbam", "share_of_atoms": 0.533, "formation_energy_eV_per_atom": -1.029, "structure_is_from": "Alexandria"}, {"formula": "YAu6", "space_group": "P4_2/ncm", "share_of_atoms": 0.233, "formation_energy_eV_per_atom": -0.448, "structure_is_by_analogy": true}, {"formula": "Au", "share_of_atoms": 0.233}], "energy_above_that_mixture_meV_per_atom": 7}, "structure": {"cell": {"a": 5.388, "b": 5.461, "c": 7.573}, "sites": [["Y", "2a", 0, 0, 0], ["Pt", "4d", 0, 0.2493, 0.3656], ["Au", "2b", 0, 0.5, 0.7392], ["Au", "4c", 0.2493, 0, 0.6147]], "relaxed_in": "r²SCAN", "before_relaxation": {"source": "a calculated one, made by putting other elements into a structure from the Materials Project or the Crystallography Open Database and relaxing it with the learned potential PET-OMat", "space_group": "Imm2", "cell": {"a": 5.422, "b": 5.489, "c": 7.628}, "sites": [["Y", "2a", 0, 0, 0], ["Pt", "4d", 0, 0.2492, 0.3649], ["Au", "2b", 0, 0.5, 0.7377], ["Au", "4c", 0.2496, 0, 0.6141]]}}, "notes_on_the_results": {"notes": ["The relaxed crystal is itself among the listed phases, one built by analogy with a form of CePt₂Au₃.", "No lower state came from starting with parallel spins.", "Its electrons could fill whole bands, but these overlap the next by at least 0.96 eV."]}, "run_times": {"relaxation_and_ground_state": ["The learned potential PET-MAD, first guess at the structure, which DFT may not use (6 atoms): 20 s on 4 vCPUs (AMD EPYC).", "r²SCAN single point, 5 runs (6 atoms): from 8 s (300 k-points, light settings) to 33 s (9×9×9 k-mesh) on 4 vCPUs (Intel Xeon), summing to 79 s.", "r²SCAN relaxation (6 atoms, 7×7×7 k-mesh, 5 steps): 16 s on 4 vCPUs (Intel Xeon 6975P-C).", "r²SCAN single point with band energies (6 atoms, 400 k-points, bands at 280 k-points): 27 s on 4 vCPUs (Intel Xeon 6975P-C).", "r²SCAN single point with density of states (6 atoms, 192 k-points, 1,536-point k-mesh for the density of states): 29 s on 4 vCPUs (AMD EPYC).", "r²SCAN+SOC single point with density of states (6 atoms, 192 k-points, 1,536-point k-mesh for the density of states): 38 s on 16 vCPUs (Intel Xeon).", "Together these used 22 vCPU-minutes."]}}